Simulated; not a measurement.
{"formula": "Zr2Pt3Zn", "space_group": "P4mm", "property": "relaxed structure and formation energy", "method": {"name": "r²SCAN", "program": "our DFT code", "known_error": "On alloys and other crystals with few anions or none in our tests, it missed measured formation enthalpies by 0.05 eV per atom and volumes by 1.5% on average. Its competing phases and elements may have used any of our builds. Put on one zero, their energies agreed within 0.13 meV per atom in nine of ten, but about one magnetic run in fifty ended in another state."}, "notes": ["A learned potential took the relaxation's first steps, and DFT finished it. No distortion of lower symmetry was looked for, except any that an order of spins or orbitals brings, so the crystal may be unstable against one.", "The values with spin–orbit coupling rest on a further run, with no atom moved. All the others leave it out. In our tests on six compounds, our DFT code and VASP differed by 0.01 eV per atom on average in the coupling's effect on the formation energy.", "The hull is built from a list of measured and predicted phases of these elements, in the same method. Most of those were relaxed by a learned potential and then loosely by DFT, which in a few left the potential's cell as it was.", "In our tests the cohesive energies of 22 transition metals missed by 0.4 eV per atom on average, and a compound carries its elements' errors in proportion.", "The states at the Fermi level are averaged over about 0.1 eV.", "A label such as Zr1 counts that element's sites, in the structure's order.", "The formation energy is relative to ω-Zr (lower in r²SCAN than its usual form), fcc Pt and hcp Zn.", "Our list of phases has no other structure of this formula, so none was compared."], "values": {"formation_energy_eV_per_atom": -1.014, "energy_above_hull_meV_per_atom": 40, "cohesive_energy_eV_per_atom": 6.0, "band_gap_eV": 0.0, "states_at_fermi_level_per_eV_per_atom": 0.37, "unenhanced_sommerfeld_coefficient_mJ_per_K2_per_mol_of_atoms": 0.87, "density_g_per_cm3": 13.26, "volume_Å3_per_atom": 17.39, "magnetic_order": "none", "formation_energy_with_spin_orbit_eV_per_atom": -0.987, "band_gap_with_spin_orbit_eV": 0.0, "states_at_fermi_level_with_spin_orbit_per_eV_per_atom": 0.36, "dimensions_of_bonding": 3, "is_polar": true, "nearest_neighbours_Å": {"Zr–Pt": 2.73, "Pt–Zn": 2.74}, "neighbours": {"Zr1": "6 Pt (4 at 2.73, 1 at 2.79 and 1 at 2.84 Å), 4 Zn at 2.95 Å and 4 Zr at 3.50 Å", "Zr2": "9 Pt (4 at 2.78, 1 at 2.95 and 4 at 2.96 Å), 1 Zn at 2.81 Å and 4 Zr at 3.50 Å", "Pt1": "5 Zr (4 at 2.78 and 1 at 2.84 Å) and 5 Pt (1 at 2.89 and 4 at 2.99 Å)", "Pt2": "4 Zn at 2.74 Å, 5 Zr (1 at 2.79 and 4 at 2.96 Å) and 1 Pt at 2.89 Å", "Pt3": "5 Zr (4 at 2.73 and 1 at 2.95 Å), 1 Zn at 2.77 Å and 4 Pt at 2.99 Å", "Zn": "5 Pt (4 at 2.74 and 1 at 2.77 Å) and 5 Zr (1 at 2.81 and 4 at 2.95 Å)"}, "shortest_distances_of_other_pairs_Å": {"Zn–Zn": 3.5}, "lowest_mixture_of_other_formulas": [{"formula": "ZrPt2Zn", "space_group": "Pmmn", "share_of_atoms": 0.667, "formation_energy_eV_per_atom": -0.978, "structure_is_from": "OQMD"}, {"formula": "ZrPt", "space_group": "Cmcm", "share_of_atoms": 0.333, "formation_energy_eV_per_atom": -1.207, "structure_is_from": "the Materials Project"}], "energy_above_that_mixture_meV_per_atom": 40}, "structure": {"cell": {"a": 3.499, "c": 8.523}, "sites": [["Zr", "1a", 0, 0, 0], ["Zr", "1b", 0.5, 0.5, 0.481], ["Pt", "1a", 0, 0, 0.3326], ["Pt", "1a", 0, 0, 0.6723], ["Pt", "1b", 0.5, 0.5, 0.1355], ["Zn", "1b", 0.5, 0.5, 0.811]], "relaxed_in": "r²SCAN", "before_relaxation": {"source": "a calculated one from the Open Quantum Materials Database", "space_group": "P4mm", "cell": {"a": 3.517, "c": 8.611}, "sites": [["Zr", "1a", 0, 0, 0], ["Zr", "1b", 0.5, 0.5, 0.482], ["Pt", "1a", 0, 0, 0.3327], ["Pt", "1a", 0, 0, 0.671], ["Pt", "1b", 0.5, 0.5, 0.1357], ["Zn", "1b", 0.5, 0.5, 0.8131]]}}, "notes_on_the_results": {"notes": ["No lower state came from starting with parallel spins."]}, "run_times": {"relaxation_and_ground_state": ["The learned potential PET-MAD, first guess at the structure, which DFT may not use (6 atoms): 9 s on 4 vCPUs (Intel Xeon).", "Our DFT code, r²SCAN single point, 5 runs (6 atoms): from 8 s (294 k-points, light settings) to 15 s (784 k-points) on 4 vCPUs (AMD EPYC), summing to 59 s.", "Our DFT code, r²SCAN relaxation (6 atoms, 384 k-points, 5 steps): 21 s on 4 vCPUs (AMD EPYC).", "Our DFT code, r²SCAN single point with band energies (6 atoms, 432 k-points, bands at 205 k-points): 27 s on 4 vCPUs (AMD EPYC).", "Our DFT code, r²SCAN single point with density of states (6 atoms, 216 k-points, 1,728-point k-mesh for the density of states): 22 s on 4 vCPUs (AMD EPYC).", "Our DFT code, r²SCAN+SOC single point with density of states (6 atoms, 216 k-points, 1,728-point k-mesh for the density of states): 18 s on 16 vCPUs (AMD EPYC).", "Together these used 14 vCPU-minutes."]}}